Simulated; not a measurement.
{"title": "Diffusion of Ag through hexagonal NbN, by Nb vacancies", "series": ["Ag in conducting nitrides, on a metal's site", "Guests in hexagonal NbN, on the Nb site"], "method": "Plane-wave PAW DFT in our DFT code, in a neutral periodic cell of the ideal crystal, of fixed size, at 0 K, with no zero-point energy or spin–orbit coupling. The learned potential PET-OMat-S 1.0 proposed starting structures, and gives none of the values. r²SCAN relaxed them with quicker settings: a 2×2×2 k-mesh, a smearing of 0.2 eV, coarser grids, larger cores for a host's late metals, and plane waves that fade out around 390 eV. r²SCAN's energies are single points at those structures, on a 6×6×6 mesh (interpolated from a coarser one) with that cutoff at 510 eV and a search for lower electronic and magnetic states, and are extrapolated from a smearing of 0.1 eV to none. PBEsol, RPBE and optB86b-vdW gave single points on the coarse mesh, with spin only where r²SCAN has moments and with those structures stretched to each one's own lattice, and take r²SCAN's correction for the mesh. ", "search": "The potential found 11 forms and tried 60 paths between them. r²SCAN then made 11 relaxations, screened the saddles that could matter by single points, and made 8 climbing-image elastic bands, from bent starts. No saddle's vibrations were calculated. The search allows one vacancy, within 5.2 Å of the guest, and at most one host atom on a wrong site, so it leaves out clusters of vacancies. This is diffusion through the perfect lattice, while in a real film grain boundaries are often much faster.", "definitions": "The migration barrier is the highest saddle of the lowest path found on which the guest can travel without end, over the defect's lowest form. The pair has to travel as a whole, so the vacancy must also get round the guest, or leave it and come back. A binding energy is positive where the two attract. The activation energies are the highest saddle over the lone guest on its site, with and without the cost of making the vacancy, and hold at low temperature while few guests are paired. But where a vacancy costs less than the binding energy, most guests on these sites are paired in equilibrium, so the one with equilibrium vacancies counts from the pair, and equals the migration barrier. Clusters aren't allowed for. A guest that prefers another sort of site has to pay that difference too. A removed host atom goes to a reservoir at either of two limits. Each is where the host meets that pure element (body-centred cubic Nb; N₂ gas) or, if that comes first, where the other element's vacancies cost nothing. Each method has its own limits, which are named as in r²SCAN. These are outer bounds, which ignore antisites, the host's other compounds and any that the guest would form. A relaxation volume is by how much the defect would swell the crystal at a fixed shape (which the bulk modulus also assumes), and directions are on the conventional cell's three axes.", "known_errors": "Against measurements, the main method's activation energies with equilibrium vacancies, taken at a pure element's chemical potential or midway between the two and not at these records' narrower limits, were 51% off on average (2.25 eV, and at worst 101% too high, for Mo in MoSi₂) for 10 cases in TiC, ZrC, NbC, NiAl, MoSi₂, TiSi₂, CoSi₂ and TiN, and 9 were too high. That misses our mark for the values. The other functionals erred alike. The cell's size and the search's limits explain a part. The rest, which wasn't tested, is probably that real samples are off stoichiometry, and diffuse by clusters of defects or along boundaries. So diffusion in a real film may be many decades faster. The barrier wasn't checked apart from the other terms. In tests, a final mesh 1.6 times as dense moved 9 barriers by 0.01 eV on average (0.4% of their size, and 0.03 eV at most), and 21 vacancies' formation energies by 0.03 eV on average (1.4% of their size, and 0.13 eV at most). Cells of twice the size moved 14 barriers by 0.09 eV on average (3.0% of their size, and 0.39 eV at most), and 12 vacancies' formation energies by 0.07 eV on average (2.3% of their size, and 0.29 eV at most). VASP in our DFT code's place moved 7 barriers by 0.01 eV on average (0.3% of their size, and 0.02 eV at most), and 4 vacancies' formation energies by 0.01 eV on average (0.3% of their size, and 0.02 eV at most). The search can miss a lower path or form. Of 53 routes that a test searched again, twice as hard and with other potentials, 4 ended with a saddle or a resting form over 0.1 eV lower, and 2 with one that much higher, by up to 23% of the barrier. Binding energies are less sure in proportion. The denser mesh moved 7 of them by 0.03 eV on average (9% of their size, and 0.06 eV at most), and the larger cells moved 10 by 0.04 eV (10%, and 0.14 eV at most).", "host": {"name": "hexagonal NbN", "structure": "WC type", "space_group": "P-6m2 (187)", "r²SCAN lattice constants, Å": [2.953, 2.953, 2.876], "r²SCAN bulk modulus, GPa": 332, "supercell": "128 sites, at least 11.5 Å from their images", "formation energy, eV per atom": {"r²SCAN": -1.33, "PBEsol": -1.33, "RPBE": -0.95, "optB86b-vdW": -1.34}, "r²SCAN mean Bader charges, e": {"Nb": 1.59, "N": -1.59}, "r²SCAN chemical potentials, in eV from the pure elements'": {"Nb-rich": {"Nb": 0.0, "N": -2.66}, "N-rich": {"Nb": -2.66, "N": 0.0}}}, "values": {"migration barrier, eV": {"r²SCAN": 2.67, "PBEsol": 2.55, "RPBE": 2.56, "optB86b-vdW": 2.54}, "vacancy's formation energy, eV": {"against pure Nb": {"r²SCAN": 3.69, "PBEsol": 3.69, "RPBE": 3.07, "optB86b-vdW": 3.71}, "Nb-rich": {"r²SCAN": 3.69, "PBEsol": 3.69, "RPBE": 3.07, "optB86b-vdW": 3.71}, "N-rich": {"r²SCAN": 1.03, "PBEsol": 1.03, "RPBE": 1.17, "optB86b-vdW": 1.04}}, "activation energy with equilibrium vacancies, eV": {"Nb-rich": {"r²SCAN": 5.86, "PBEsol": 5.83, "RPBE": 5.19, "optB86b-vdW": 5.83}, "N-rich": {"r²SCAN": 3.2, "PBEsol": 3.17, "RPBE": 3.28, "optB86b-vdW": 3.16}}, "binding energy of the lowest pair, eV": {"r²SCAN": 0.5, "PBEsol": 0.41, "RPBE": 0.44, "optB86b-vdW": 0.42}, "activation energy at a fixed concentration of vacancies, eV": {"r²SCAN": 2.17, "PBEsol": 2.15, "RPBE": 2.11, "optB86b-vdW": 2.12}, "r²SCAN binding energy of a pair 5.11 Å apart, partly with the quicker settings, eV": -0.06, "the path's highest hop that moves the guest": {"in which": "the guest moves 2.89 Å", "its top over the lowest pair, eV": {"r²SCAN": 1.41, "PBEsol": 1.49, "RPBE": 1.36, "optB86b-vdW": 1.46}}, "directions": "That barrier is for travel within the (0 0 1) plane or any equivalent. A vacancy that goes further than 5.2 Å from the guest wasn't tried, and might open more directions at that barrier.", "migration barrier in all three dimensions (an upper bound), eV": {"r²SCAN": 3.8, "PBEsol": 3.73, "RPBE": 3.5, "optB86b-vdW": 3.68}, "agreement": "r²SCAN, PBEsol, RPBE and optB86b-vdW put the migration barrier from 2.54 to 2.67 eV, a spread of 5% of r²SCAN's value."}, "rates": {"about": "Each is log₁₀ of a rate in s⁻¹, as ν exp(−E/kT) with that functional's energy. ν is 7.5 THz, the frequency in a sine-shaped well of the limiting hop's r²SCAN height, length and mass. That leaves out the entropy and the number of equivalent hops, which can add two or more decades, and an error of 0.1 eV is 0.75 decades at 400 °C.", "one pair's passages over the highest saddle": {"100 °C": {"r²SCAN": -23.2, "PBEsol": -21.6, "RPBE": -21.7, "optB86b-vdW": -21.5}, "400 °C": {"r²SCAN": -7.1, "PBEsol": -6.2, "RPBE": -6.3, "optB86b-vdW": -6.2}, "800 °C": {"r²SCAN": 0.3, "PBEsol": 0.9, "RPBE": 0.9, "optB86b-vdW": 0.9}}}, "the lowest form, in r²SCAN": {"form": "The guest is on a site of Nb, 0.03 Å from its centre. Empty site: Nb (2.9 Å from the guest).", "guest's nearest atoms' distances, Å": {"N": [2.34, 2.34, 2.39, 2.39, 2.42, 2.42], "Nb": [2.82, 2.82, 2.83, 2.93, 2.96, 2.96, 2.98]}, "guest's Bader charge, e": 0.37, "guest's Bader volume, Å³": 14.4, "guest's moment, μB": 0.0, "relaxation volume, Å³": -2.7, "atoms around the guest (x y z from it, Å)": "N 1.47 -0.95 -1.56; N 1.47 -0.95 1.56; N -0.02 1.85 1.51; N -0.02 1.85 -1.51; N -1.64 -0.93 -1.52; N -1.64 -0.93 1.52; Nb -0.04 -0.01 2.82; Nb -0.04 -0.01 -2.82; Nb 1.46 -2.43 0.00; Nb 1.46 2.55 0.00; Nb -1.52 -2.54 0.00; Nb -1.47 2.57 0.00; Nb -2.98 -0.02 0.00"}, "the highest saddle, in r²SCAN": {"on a hop in which": "an atom of Nb moves 1.55 Å", "that atom's nearest atoms' distances, Å": {"N": [2.0, 2.01, 2.29, 2.3], "Ag": [2.53]}, "guest's nearest atoms' distances, Å": {"N": [2.19, 2.19, 2.44, 2.44, 2.51, 2.51], "Nb": [2.53, 2.7, 2.72, 2.85]}, "guest's Bader charge, e": 0.26, "guest's Bader volume, Å³": 13.1, "guest's moment, μB": 0.02, "relaxation volume, Å³": -2.0, "atoms around the guest (x y z from it, Å)": "N -1.36 -0.75 -1.54; N -1.36 -0.75 1.55; N 1.81 -0.65 -1.49; N 1.82 -0.65 1.50; N 0.34 1.99 -1.49; N 0.35 1.99 1.49; Nb 2.03 1.51 0.01; Nb -1.24 -2.40 0.00; Nb -2.71 0.17 0.00; Nb 0.29 0.20 -2.82; Nb 0.30 0.20 2.83; Nb 1.78 -2.24 0.00; Nb -1.09 2.72 0.00"}, "path": {"about": "Energies here are r²SCAN's with the quicker settings, over form A, which is the lowest with the final ones. These hops can be repeated without end, and each round advances the guest by 2.56 Å along [1 -1 0] on average.", "forms": {"A": {"energy, eV": 0.0, "form": "The guest is on a site of Nb, 0.03 Å from its centre. Empty site: Nb (2.9 Å from the guest)."}, "B": {"energy, eV": 2.61, "form": "The guest is on a site of Nb, 0.41 Å from its centre. Empty or shared sites: Nb (3.3 Å from the guest), Nb (3.3 Å from the guest). An atom of Nb (2.5 Å from the guest) lies off the sites, 2.0 Å from an atom of N."}}, "hops": [{"from": "A", "to": "B", "in which": "an atom of Nb moves 1.55 Å", "top, eV": 2.63}, {"from": "B", "to": "A", "in which": "an atom of Nb moves 1.55 Å", "top, eV": 2.63}, {"from": "A", "to": "A", "in which": "an atom of Nb moves 2.71 Å", "top, eV": 2.24}, {"from": "A", "to": "A", "in which": "the guest moves 2.89 Å", "top, eV": 1.4}]}, "run_times": ["r²SCAN relaxation of the perfect supercell, in our DFT code (128 atoms): 78 s on 16 vCPUs (AMD EPYC).", "r²SCAN single points at the full cutoff, on the fine mesh with a search for lower electronic states, and on the coarse mesh, in our DFT code, 7 runs (127 to 128 atoms): 539 to 12,398 s each on 16 vCPUs (AMD EPYC, AMD EPYC 9755, Intel Xeon).", "single points in PBEsol, RPBE, optB86b-vdW, in our DFT code, 4 runs (127 to 128 atoms): 111 to 3,557 s each on 8 vCPUs (AMD EPYC, Intel Xeon).", "relaxations of a reference crystal or molecule in each functional, in our DFT code, 8 runs (1 to 2 atoms): 7 to 19 s each on 8 vCPUs (AMD EPYC).", "a search for forms and paths with the learned potential PET-OMat-S 1.0, which only proposes structures (127 atoms): 532 s on 8 vCPUs (Intel Xeon).", "a stretch of the search for the lowest path, which is many r²SCAN relaxations and elastic bands, in our DFT code (127 atoms): 2,665 s on 16 vCPUs (AMD EPYC).", "single points in HSE06, in our DFT code (127 atoms): 181 s on one H100.", "a search for single sites' forms with the learned potential PET-OMat-S 1.0, which only proposes structures, 2 runs (127 to 128 atoms): 45 to 329 s each on 4 vCPUs (AMD EPYC).", "r²SCAN relaxations of one site, in our DFT code, 2 runs (127 to 128 atoms): 54 to 106 s each on 8 vCPUs (AMD EPYC)."]}